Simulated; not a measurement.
{"fragment": "Ti", "formula": "Ti", "covered_by": "Al*, 21 in the cell, or 15.3 a nm²", "face": "γ-TiAl(110)", "about": "Part of a network of reactions for the thermal atomic layer deposition of TiAl on itself. The slab was cut from the crystal at rev-vdW-DF2's lattice (a = 2.808, c = 4.064 Å), and is 8.4 Å thick, with its lowest 57% of atoms held and Al outermost. Its indices are those of the usual four-atom cell, whose a is √2 times that one. In rev-vdW-DF2 it had the lowest surface energy, by only 1 to 3%, of 8 endings of 5 low-index faces that aren't polar, each in its smallest cell, at chemical potentials midway between those of the film's equilibria with its two neighbouring solids. In rev-vdW-DF2's tests of this slab with Cl, CO and an adatom, a finer k-mesh than the energies' moved an energy of adsorption by up to 0.02 eV (1.3%), a wider cell (where the site was the same) by 0.02 eV (1.4%), and more held layers by 0.09 eV (6.0%), where the percentages are of those energies' mean size. The film is taken to be this form of the crystal, though it may grow in another, or be amorphous. The clean slab has no moment in rev-vdW-DF2, but r²SCAN+rVV10 has a magnetic state that is 5 meV an atom lower, which isn't used.", "method": "Plane-wave PAW DFT in our DFT code. rev-vdW-DF2 made the structures and vibrations, from starts that learned potentials proposed, and r²SCAN+rVV10, optB88-vdW and RPBE are single points on those structures. optB88-vdW is close kin to rev-vdW-DF2, so their agreement shows little. RPBE has no dispersion, so it binds large fragments too weakly, to the slab and to each other. A star marks what is adsorbed. Energies are electronic, with no zero-point energy unless they say so. PET-MAD ran with D3 dispersion. The slab is Al48Ti36, with its lowest 48 atoms held, in a cell of 1.37 nm² by 25 Å, with a dipole correction. Its k-mesh is 2×2 shifted for structures and 3×3 for energies, which are extrapolated from a Gaussian smearing of 0.2 eV. Each energy had a search for lower electronic states. rev-vdW-DF2's also tested for a magnet, and the other methods have spin only where it found one. In a bond or a structure the slab's atoms are marked (s) and the layer's (l), and z is from the slab's highest atom under the layer alone. Atoms count as bonded within 1.22 times the sum of their covalent radii plus 0.1 Å, and hollows of different stacking aren't told apart. Wavenumbers are with the slab held still, so by the reduced mass the stretch of a bond to one of its atoms is too low, by up to about half where that atom is much the lighter. The layer is held still too, so the stretch of a heavy atom's bond to one of its light atoms can be several times too low. The layer serves as the surface. Its atoms stay near their places in the lowest arrangement found in which all touch the slab, and none of the slab's moves by over about 1.8 Å. Each energy is taken against that layer alone. Whatever the equation names is added to the whole layer. Whether such a layer would form, or last at a process's temperature, isn't tested here.", "the_layer_alone_in_rev-vdW-DF2": {"copies_by_their_bonds": {"Al to 4 Al and 1 Ti": 12, "Al to 1 Al": 9}, "contacts_of_bonding_length_between_copies": {"Al–Al": 56}}, "known_errors": ["Against 9 binding energies of H, O and small molecules on Ru, Rh and Ir, derived from measurements, the mean absolute error was 0.33 eV (29% of the mean size) in rev-vdW-DF2, 0.49 (43%) in r²SCAN+rVV10, 0.33 (29%) in optB88-vdW and 0.29 (25%) in RPBE. In rev-vdW-DF2, all of them were too strong. RPBE's error is mostly that of NH₃ and two alkanes, which it binds too weakly or not at all. In rev-vdW-DF2, 7 differences between them of over 0.2 eV (0.61 on average) were 25% off, and 100% had the right sign. So rev-vdW-DF2 missed our pass mark (0.2 eV and 25%, with differences under 50% off and 85% right in sign). Trends between faces are barely tested. No measured case had a halogen, a precursor or a large ligand, or was on Mo or a compound.", "That check is of clean faces. Among spectators only two values were checked, water's binding among O on Ru and CO's barrier to burning among O on Rh (with 0.44 of a layer, against the measured 0.5), and the mean absolute error was 0.18 eV (20% of the mean size) in rev-vdW-DF2, 0.33 (37%) in r²SCAN+rVV10, 0.18 (21%) in optB88-vdW and 0.27 (30%) in RPBE. These are too few for a pass.", "A lower arrangement may exist. A fragment that is no step's reactant has seldom had such a start.", "Of 161 random states and tops on covered faces, a search twice as long from another seed found one lower by over 0.1 eV for 29 (18%), by 1.12 eV at most, and only a higher one for 25. It found one for 1 of the 2 that had none.", "In 14 random cases with no spin in the narrower cells, VASP's r²SCAN+rVV10 gave the saddles' heights over their two ends within 0.008 eV of this program's on average (1.0% of their mean size), and 0.04 eV at worst."], "search": "The learned potential PET-MAD relaxed 32 starts. Another learned potential relaxed the lowest again, with more starts. DFT relaxed 4 of the proposed structures.", "reaction": "Ti(solid) → Ti*", "its_energy_eV": {"covered": {"rev-vdW-DF2": 0.71, "r²SCAN+rVV10": 0.64, "optB88-vdW": 0.73, "RPBE": 0.55, "range": "0.18 eV, 27% of their mean size (0.09 eV without RPBE)", "signs": "agree"}, "clean": {"rev-vdW-DF2": 0.58, "r²SCAN+rVV10": 0.61, "optB88-vdW": 0.57, "RPBE": 0.46}}, "rise_from_the_clean_face_eV": {"rev-vdW-DF2": 0.13, "r²SCAN+rVV10": 0.03, "optB88-vdW": 0.16, "RPBE": 0.09, "range": "0.13 eV, 127% of their mean size (0.13 eV without RPBE)", "signs": "too near zero to tell"}, "in_rev-vdW-DF2": {"bonded": "Ti to 6 Al", "bonded_on_the_clean_face": "Ti to 4 Al and 1 Ti", "bonds_to_the_slab_Å": {"Ti1–Al(l)": [2.74, 2.77, 2.78, 2.83, 2.84], "Ti1–Al(s)": [2.74]}, "bader_charge_e": 0.66, "work_function_eV": {"the_layer_alone": 4.4, "with_it": 4.29}, "moment_of_the_cell_μB": 1.42, "wavenumbers_cm-1": "142 158 163", "structure_Å": "Ti1 0.00 0.00 2.65; Al(s) 0.04 0.03 -0.10; Al(l) 0.02 2.76 2.89; Al(l) -2.03 -1.53 1.38; Al(l) 2.08 -1.44 1.37; Al(l) 2.03 1.40 1.36; Al(l) -1.99 1.30 1.29"}, "notes_on_the_results": {"doubts": ["Ti* has a moment, but r²SCAN+rVV10 would make the whole slab a magnet. So that method ran without spin, and its energy includes rev-vdW-DF2's change with spin, of -0.02 eV.", "Ti* on the clean face has a moment, but r²SCAN+rVV10 would make the whole slab a magnet. So that method ran without spin, and its energy includes rev-vdW-DF2's change with spin, of -0.03 eV."]}, "run_times": ["a search for a fragment's layers with the learned potential PET-MAD (114 atoms): 3,559 s on 16 vCPUs (AMD EPYC).", "anneals by molecular dynamics, and relaxations with a learned potential, and not DFT (105 atoms): 98 s on one shared H100.", "relaxations with a learned potential, and not DFT, 2 runs (105 to 106 atoms): 1 to 7 s each on one shared H100.", "rev-vdW-DF2 relaxation of a slab in our DFT code, 9 runs (105 to 106 atoms): 56 to 444 s each on 16 vCPUs (AMD EPYC, Intel Xeon).", "rev-vdW-DF2 single point on a slab in our DFT code, with a search for lower electronic states, 3 runs (105 to 106 atoms): 73 to 318 s each on 16 vCPUs (AMD EPYC, Intel Xeon).", "a search for a fragment's poses with the learned potential PET-MAD (106 atoms): 494 s on 16 vCPUs (AMD EPYC).", "r²SCAN+rVV10 single point on a slab in our DFT code, with a search for lower electronic states, 2 runs (105 to 106 atoms): 134 to 165 s each on 16 vCPUs (AMD EPYC).", "optB88-vdW single point on a slab in our DFT code, with a search for lower electronic states (105 atoms): 53 s on 16 vCPUs (AMD EPYC).", "RPBE single point on a slab in our DFT code, with a search for lower electronic states (105 atoms): 49 s on 16 vCPUs (AMD EPYC).", "rev-vdW-DF2 single point on a slab in our DFT code, with a search for lower electronic states (106 atoms): 359 s on 32 vCPUs (Intel Xeon).", "rev-vdW-DF2 force constants of an adsorbate by finite differences in our DFT code (106 atoms): 474 s on 16 vCPUs (Intel Xeon).", "optB88-vdW single point on a slab in our DFT code, with a search for lower electronic states (106 atoms): 124 s on 32 vCPUs (AMD EPYC).", "RPBE single point on a slab in our DFT code, with a search for lower electronic states (106 atoms): 135 s on 32 vCPUs (AMD EPYC)."]}